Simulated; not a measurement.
{"formula": "BaLaAuSeS2", "space_group": "Cmcm", "property": "self-trapping of a carrier as a small polaron", "of": {"carrier": "hole"}, "method": {"name": "r²SCAN+rVV10 supercell at one k-point, searched from several distortions in PBEsol, with the carrier's self-interaction avoided by taking its energy from an orbital of the distorted, neutral cell and its forces from a run with a twentieth of it, and corrected for the cell's size", "program": "VASP 6.6.1, with our DFT code for the permittivities, and pydefect 0.10.1 for the correction", "known_error": "In 34 cases in oxides and halides, of which only three were free holes, it agreed with measurement on whether a carrier traps itself."}, "notes": ["A starting distortion around a single atom was calculated for Au, Se and S, and for no other element.", "Only a few of the crystal's bonds and sites were distorted, so a trap elsewhere isn't ruled out.", "The values leave out spin–orbit coupling.", "The remaining notes are on the crystal's structure and ground state.", "The gap in r²SCAN+rVV10 is typically 20 to 30% too narrow, by our tests."], "values": {"trapping_energy_eV": 0.0}, "structure": {"cell": {"a": 4.231, "b": 13.939, "c": 10.941}, "sites": [["Ba", "4c", 0, 0.2414, 0.25], ["La", "4a", 0, 0, 0], ["Au", "4c", 0, 0.5334, 0.25], ["Se", "4c", 0, 0.9139, 0.25], ["S", "8f", 0, 0.3636, 0.5637]], "relaxed_in": "r²SCAN+rVV10", "starting_structure": "a calculated one from the Open Quantum Materials Database"}, "ground_state": {"method": "r²SCAN+rVV10", "program": "our DFT code", "energy_above_hull_meV_per_atom": 44, "magnetic_order": "none"}, "notes_on_the_results": {"notes": ["The supercell has 60 atoms, and its images lie 10.9 Å apart. In that cell, at one mean-value k-point, away from Γ, VASP relaxed seven starting distortions with PBEsol, and then with r²SCAN+rVV10 the lowest that stayed localised and the likeliest that didn't. In r²SCAN+rVV10, at that k-point, the undistorted cell's highest filled orbital is 36% on Au, 28% on Se, 28% on S and 6% on La, counting only what lies within spheres about the atoms.", "No self-trapped hole was found. Held on and around one Au (one with 2 S and 2 Se neighbours), it costs 0.15 eV more than a free hole at the valence-band top, and is on the verge of spreading out. So the trapping energy is given as 0. A large polaron, wider than the cell, isn't ruled out."]}, "run_times": {"this_property": ["Our DFT code, r²SCAN single point, 2 runs (12 atoms): 14 s (48 k-points) and 22 s (144 k-points) on 4 vCPUs (AMD EPYC).", "Our DFT code, r²SCAN single point with band energies (12 atoms, 48 k-points, bands at 52 k-points): 9 s on 16 vCPUs (AMD EPYC).", "Our DFT code, r²SCAN single point with band energies, 2 runs (12 atoms, 48 k-points, bands at 8 k-points): 10 to 19 s each on 4 vCPUs (AMD EPYC).", "Our DFT code, r²SCAN DFPT Γ-point phonons, permittivity and Born charges with their ground state (12 atoms, 81 k-points, further k-points of its own for the field's response): 57 s on 16 vCPUs (AMD EPYC).", "pydefect, finite-size charge corrections, 6 runs: 2 to 4 s each on 4 vCPUs, summing to 19 s."]}}